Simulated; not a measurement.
{"formula": "Nb4RuPt3", "space_group": "Pmmm", "property": "orbital make-up of the electronic states", "method": {"name": "r²SCAN, with Löwdin's projections of the states", "program": "our DFT code", "known_error": "In our tests on 61 crystals, our DFT code and VASP agreed within 0.05 eV on a centre and 1 point on a share nine times in ten, but another choice of orbitals often changes a share by 10 to 60% of itself, and typically moves a centre by 0.1 eV, or by 0.3 for an early metal's d and 0.7 for a metal's p."}, "notes": ["Our DFT code projects the states on free atoms' orbitals, made orthogonal by Löwdin's method, and our own script averages over energy, so counts and shares are approximate.", "A shell's centre is the mean energy of the middle 80% of its filled states, over all its element's atoms, and its marks are the means around their 10% and 90% points. Its count includes its share of the bonds, so a formally empty shell has one too.", "Energies are from the Fermi level, and states are counted down to −12 eV, or −17 for Nb 4d. A shell may have gaps between its marks, so its centre is a mean and needn't be a level. Weight in a distant band can pull a mark far out, and the centre too.", "Densities of states are of both spins, and are converged to about 5%, except beside narrow peaks and in dips. Those at the Fermi level are averaged over about 0.1 eV, so beside a steep edge they take in its tail.", "The rest of the states lies in shells that aren't named, such as most elements' outer s, or in no orbital, as between the atoms. Most metals' empty p shells aren't projected on, so their neighbours' counts and shares take in part of that weight.", "These states are calculated without spin–orbit coupling, which would split Pt 5d."], "values": {"filled_shells": {"Nb 4d": {"electrons_per_atom": 4.2, "centre_eV": -2.49, "lower_mark_eV": -5.6, "upper_mark_eV": -0.4}, "Ru 4d": {"electrons_per_atom": 7.3, "centre_eV": -2.39, "lower_mark_eV": -4.7, "upper_mark_eV": -0.8}, "Pt 5d": {"electrons_per_atom": 8.8, "centre_eV": -4.14, "lower_mark_eV": -5.7, "upper_mark_eV": -1.9}}, "states_at_the_fermi_level_per_eV_per_atom": 0.72, "mean_states_per_eV_per_atom_in_ranges_from_the_fermi_level": {"−1.5 to 0 eV": 1.0, "−0.3 to 0 eV": 0.74, "0 to 0.3 eV": 0.62, "0 to 1.5 eV": 0.66}, "shares_at_the_fermi_level_percent": {"Nb 4d": 66, "Pt 5d": 12, "Ru 4d": 10, "the rest": 11}, "states_at_the_fermi_level_per_eV_per_atom_of_its_element": {"Nb 4d": 0.94, "Ru 4d": 0.59, "Pt 5d": 0.23}}, "structure": {"cell": {"a": 4.012, "b": 4.001, "c": 7.988}, "sites": [["Nb", "1a", 0, 0, 0], ["Nb", "1c", 0, 0, 0.5], ["Nb", "2s", 0.5, 0, 0.2445], ["Ru", "1f", 0.5, 0.5, 0], ["Pt", "1h", 0.5, 0.5, 0.5], ["Pt", "2r", 0, 0.5, 0.2524]], "relaxed_in": "r²SCAN", "starting_structure": "a calculated one from the Alexandria database"}, "ground_state": {"method": "r²SCAN", "program": "our DFT code", "energy_above_hull_meV_per_atom": 13, "magnetic_order": "none"}, "notes_on_the_results": {"notes": ["Within 1.5 eV of the Fermi level the density of states, per eV and atom and averaged over about 0.1 eV, is highest (1.28) at −1.05 eV. Within 1.5 eV of the Fermi level it is lowest (0.52) at +0.70 eV."]}, "run_times": {"this_property": ["Our DFT code, r²SCAN single point with density of states (8 atoms, 405 k-points, 2,304-point k-mesh for the density of states): 14 s on 16 vCPUs (AMD EPYC)."]}}